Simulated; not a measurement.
{"formula": "VFeSb", "space_group": "F-43m", "property": "plasma frequency and Fermi velocity", "method": {"name": "r²SCAN", "program": "The DFT code and BoltzTraP2 26.3.1", "known_error": "In our tests on 28 metals, its plasma frequencies missed the measured ones by 13% in the median and were mostly too high, most of all in the magnets Fe and FeSn, at 1.7 and 2.6 times the measured."}, "notes": ["BoltzTraP2 interpolated the bands from 816 irreducible k-points. The sums over the Fermi surface are at 300 K, without spin–orbit coupling. The plasma frequency is Drude's, unscreened. All electrons are taken to have one mean free path λ, which isn't calculated. Correlations that make electrons heavier are left out.", "These are the figures of the magnetic order that is given, and can change much with that order.", "The remaining notes are on the crystal's structure and ground state.", "r²SCAN puts the magnetic metals Cr, Fe and Co too low in energy beside many of their compounds, so one that has been made can seem unstable, most of all where that element is among its competing phases.", "r²SCAN can give a metal moments that are too large, or that the real one lacks, and can choose the wrong order.", "r²SCAN's large moments on V made several metals' volumes over 5% too large in our tests."], "caution": "The crystal's structure or ground state is in some doubt; see the notes after the results.", "structure": {"cell": {"a": 5.856}, "sites": [["V", "4a", 0, 0, 0], ["Fe", "4c", 0.25, 0.25, 0.25], ["Sb", "4b", 0.5, 0.5, 0.5]], "relaxed_in": "r²SCAN", "starting_structure": "a calculated one from the Materials Project"}, "values": {"plasma_frequency_eV": 1.5, "rms_fermi_velocity_1e5_m_per_s": 2.64, "resistivity_times_mean_free_path_1e-16_ohm_m2": 62.9, "spin_polarisation_of_current_percent": 100}, "ground_state": {"method": "r²SCAN", "program": "dft", "energy_above_hull_meV_per_atom": 66, "magnetic_order": "ferrimagnetic"}, "notes_on_the_results": {"notes": ["The mean plasma frequency is 1.50 eV for the spin of the positive moments and 0.07 eV for the spin of the negative moments, which add in squares. In these sums the two spins have 0.20 and 0.00 states per eV and atom. With one relaxation time, the current's spin polarisation is 100%, in favour of the spin of the positive moments.", "The remaining notes are on the crystal's structure and ground state.", "Learned potentials relaxed some other structures of this formula and put them higher, and DFT didn't calculate them, so one may still be lower."]}, "run_times": {"this_property": ["r²SCAN single point with band energies, 6 runs (3 atoms, 16×16×16 k-mesh, spin-polarised): from 17 s (bands at 56 k-points) to 38 s (bands at 320 k-points) on 4 vCPUs (AMD EPYC), summing to 2.3 min.", "r²SCAN single point with band energies (3 atoms, 16×16×16 k-mesh, bands at 816 k-points, spin-polarised): 11 s on 16 vCPUs (AMD EPYC).", "BoltzTraP2, band interpolation and Boltzmann transport, 4 runs (3 atoms, 6 bands): from 7 s (56 irreducible k-points) to 16 s (816 irreducible k-points) on 4 vCPUs (AMD EPYC), summing to 39 s.", "Together these used 15 vCPU-minutes."]}}